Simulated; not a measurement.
{"formula": "Cr2S3", "space_group": "R-3c", "property": "band gap", "method": {"name": "HSE06, without phonons or spin–orbit coupling", "program": "dft", "known_error": "In our tests on 44 magnetic insulators of 3d metals, HSE06 missed the measured gap, mostly an edge of absorption, by 0.7 eV on average, and was usually too wide."}, "notes": ["The least direct gap is taken within one spin.", "HSE06 can open a false gap in a magnetic chalcogenide, pnictide or intermetallic compound of V, Cr, Fe, Co or Ni that is really a metal, or make a real gap far too wide: in one of our tests three times the measured one.", "Coordinates of k are in the reciprocal axes of the conventional cell.", "The remaining notes are on the crystal's structure and ground state.", "r²SCAN can choose the wrong magnetic order, or give one to a crystal that really has none."], "caution": "The crystal's structure or ground state is in some doubt; see the notes after the results.", "values": {"band_gap_eV": 1.48, "gap_type": "indirect", "valence_top_at": "Γ", "conduction_bottom_at": "zone-boundary point k = (0, 0.5, 1)", "least_direct_gap_eV": 1.59, "least_direct_gap_at": "Γ"}, "measured": ["Measured on Cr2S3 (phase not stated): band gap 0.9 eV.", "Measured on Cr2S3 (R-3): band gap 0.98 eV (powder, UV-Vis absorption).", "Measured on Cr2S3 (phase not stated): band gap 0.9 eV (n-type)."], "structure": {"cell": {"a": 6.036, "c": 16.265}, "sites": [["Cr", "12c", 0, 0, 0.1536], ["S", "18e", 0.3065, 0, 0.25]], "relaxed_in": "r²SCAN", "starting_structure": "a guess, made by putting other elements into a known structure and scaling its cell"}, "ground_state": {"method": "r²SCAN", "program": "dft", "energy_above_hull_meV_per_atom": 7, "band_gap_eV": 0.92, "magnetic_order": "ferromagnetic"}, "notes_on_the_results": {"notes": ["Both edges belong to the majority spin.", "The remaining notes are on the crystal's structure and ground state.", "The crystal lies 7 meV per atom above another structure of this formula, a measured one (COD 9007441) in space group R-3."]}, "run_times": {"this_property": ["HSE06 single point with band energies (10 atoms, 50 k-points, bands at 2 k-points, spin-polarised): 26 s on 16 vCPUs (AMD EPYC)."]}}